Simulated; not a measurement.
{"fragment": "HCHO", "formula": "CH2O", "face": "Co(0001)", "about": "Part of a network of reactions for the thermal atomic layer deposition of Co on itself. The slab was cut from the crystal at rev-vdW-DF2's lattice (a = 2.478, c = 4.003 Å), and is 6.0 Å thick, with its lowest 50% of atoms held. It's a magnet in rev-vdW-DF2, with up to 1.7 μB on an atom, and the learned potentials that proposed its structures take no spin. In rev-vdW-DF2's tests of this slab with Cl, CO and an adatom, a finer k-mesh than the energies' moved an energy of adsorption by up to 0.02 eV (1.2%), a wider cell (where the site was the same) by 0.01 eV (0.7%), and more held layers by 0.02 eV (0.9%), where the percentages are of those energies' mean size. r²SCAN+rVV10 makes the clean slab a stronger magnet than rev-vdW-DF2 does (1.80 μB an atom against 1.67), and can stand apart on it: counted from CH₄ and H₂, it puts a C atom 0.67 eV higher, against at most 0.13 on the pure metals without spin.", "method": "Plane-wave PAW DFT. rev-vdW-DF2 made the structures and vibrations, from starts that learned potentials proposed, and r²SCAN+rVV10, optB88-vdW and RPBE are single points on those structures. optB88-vdW is close kin to rev-vdW-DF2, so their agreement shows little, and RPBE has no dispersion, so it binds large fragments too weakly. A star marks what is adsorbed. Each fragment is alone in its cell on a clean face, where a film that grows is crowded and rough. Energies are electronic, with no zero-point energy unless they say so. The slab is Co64, with its lowest 32 atoms held, in a cell of 0.85 nm² by 22.5 Å, with a dipole correction. Its k-mesh is 2×2 shifted for structures and 3×3 shifted for energies, which are extrapolated from a Gaussian smearing of 0.2 eV. Each energy had a search for lower electronic states. rev-vdW-DF2's also tested for a magnet, and the other methods have spin only where it found one. Free molecules and solids were relaxed in rev-vdW-DF2 too, in cells and meshes of their own, and each method has one cutoff for them and the slab. Atoms count as bonded within 1.22 times the sum of their covalent radii plus 0.1 Å, and hollows of different stacking aren't told apart. Wavenumbers are with the slab held still, so by the reduced mass the stretch of a bond to one of its atoms is too low, by up to about half where that atom is much the lighter.", "search": "The learned potential PET-MAD relaxed 40 starts, which were made by docking it at random sites. It then tried 16 changes to the lowest. Another learned potential relaxed 96 more starts. DFT relaxed 5 of the proposed structures.", "known_errors": ["Against 9 binding energies of H, O and small molecules on Ru, Rh and Ir, derived from measurements, the mean absolute error was 0.33 eV (29% of the mean size) in rev-vdW-DF2, 0.49 (43%) in r²SCAN+rVV10, 0.33 (29%) in optB88-vdW and 0.29 (25%) in RPBE. In rev-vdW-DF2, all of them were too strong. RPBE's error is mostly that of NH₃ and two alkanes, which it binds too weakly or not at all. In rev-vdW-DF2, 7 differences between them of over 0.2 eV (0.61 on average) were 25% off, and 100% had the right sign. So rev-vdW-DF2 missed our pass mark (0.2 eV and 25%, with differences under 50% off and 85% right in sign). Trends between faces are barely tested. No measured case had a halogen, a precursor or a large ligand, or was on Mo or a compound.", "A random 75 early fragments were searched again, about three times as hard and from another seed. In rev-vdW-DF2 that found a state over 0.1 eV lower (3% of a mean formation energy) in 6 of them, by at most 0.8 eV. The larger ones among them had had about 50 to 65 starts on PET-MAD, where later ones have 112."], "adsorption_energy_eV": {"reaction": "HCHO(g) → HCHO*", "rev-vdW-DF2": -1.11, "r²SCAN+rVV10": -1.34, "optB88-vdW": -1.03, "RPBE": -0.25, "range": "1.09 eV, 117% of their mean size (0.31 eV without RPBE)", "signs": "agree"}, "formation_energy_eV": {"reaction": "CH4(g) + H2O(g) → HCHO* + 2 H2(g)", "rev-vdW-DF2": 1.23, "r²SCAN+rVV10": 1.27, "optB88-vdW": 1.23, "RPBE": 2.12, "range": "0.89 eV, 61% of their mean size (0.04 eV without RPBE)", "signs": "agree"}, "desorption": {"about": "Whole, by detailed balance with an ideal gas, assuming that every collision sticks with no barrier, on 15 sites a nm². It may react sooner. The adsorbate's atoms vibrate harmonically on a rigid slab, with imaginary modes and those under 50 cm⁻¹ raised to that, which understates the entropy of what is loosely bound.", "°C": [200, 300, 400], "rev-vdW-DF2_zero_point_change_on_adsorbing_eV": 0.04, "free_energy_of_adsorption_at_10_Pa_eV": {"rev-vdW-DF2": [0.15, 0.4, 0.66], "r²SCAN+rVV10": [-0.09, 0.17, 0.42], "optB88-vdW": [0.23, 0.48, 0.74]}, "log10_rate_constant_per_s": {"rev-vdW-DF2": [5.7, 7.7, 9.0], "r²SCAN+rVV10": [3.2, 5.6, 7.3], "optB88-vdW": [6.6, 8.4, 9.6], "range": [3.4, 2.8, 2.3]}, "unbound_at_this_structure_or_too_weakly_bound_for_a_rate_in": ["RPBE"]}, "in_rev-vdW-DF2": {"bonded": "C to 2 Co; H to 1 Co; O to 2 Co", "bonds_to_the_slab_Å": {"C1–Co(s)": [2.05, 2.08], "H2–Co(s)": [1.79], "O4–Co(s)": [2.02, 2.02]}, "own_bonds_Å": {"C1–H2": 1.16, "C1–H3": 1.1, "C1–O4": 1.36}, "bader_charge_e": -0.63, "bader_charges_e": {"C1": 0.29, "H2": 0.02, "H3": 0.07, "O4": -1.01}, "work_function_eV": {"clean": 5.21, "with_it": 4.89}, "d_band_centre_of_the_bonded_atoms_when_clean_eV": -1.39, "moment_of_the_cell_μB": {"clean": 106.89, "with_it": 106.23}, "largest_move_of_a_slab_atom_Å": 0.1, "wavenumbers_cm-1": "150 174 264 332 402 661 968 1043 1169 1380 2315 2968", "poses_and_their_eV_above_it_on_the_structures_mesh": [["C to 1 Co; O to 3 Co", -0.01], ["C to 2 Co; H to 1 Co; O to 2 Co", 0.0], ["C to 1 Co; O to 3 Co", 0.04], ["C to 3 Co; O to 1 Co", 0.08]], "structure_Å": "C1 0.00 0.00 1.71; H2 0.42 -1.08 1.82; H3 0.48 0.66 2.45; O4 -1.36 0.06 1.67; Co(s) -0.67 1.14 0.10; Co(s) 0.63 -1.02 0.04; Co(s) -1.96 -1.03 0.08"}, "run_times": ["a search for a fragment's poses with the learned potential PET-MAD (68 atoms): 85 s on 16 vCPUs (AMD EPYC).", "relaxations with a learned potential, and not DFT (68 atoms): 8 s on one shared H100.", "rev-vdW-DF2 relaxation of a slab, 6 runs (64 to 68 atoms): 82 to 329 s each on 16 vCPUs (AMD EPYC, Intel Xeon).", "rev-vdW-DF2 single point on a slab, with a search for lower electronic states, 4 runs (64 to 68 atoms): 138 to 294 s each on 16 vCPUs (AMD EPYC, Intel Xeon).", "r²SCAN+rVV10 single point on a slab, with a search for lower electronic states, 2 runs (64 to 68 atoms): 241 to 856 s each on 16 vCPUs (AMD EPYC, Intel Xeon).", "optB88-vdW single point on a slab, with a search for lower electronic states, 2 runs (64 to 68 atoms): 228 to 277 s each on 16 vCPUs (Intel Xeon).", "RPBE single point on a slab, with a search for lower electronic states, 2 runs (64 to 68 atoms): 124 to 437 s each on 16 vCPUs (AMD EPYC, Intel Xeon).", "rev-vdW-DF2 force constants of an adsorbate by finite differences in the DFT code (68 atoms): 423 s on 16 vCPUs (AMD EPYC)."]}